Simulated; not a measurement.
{"formula": "ZnIn14Sn", "space_group": "P4/mmm", "property": "optical response and colour of a metal", "method": {"name": "r²SCAN", "program": "dft", "known_error": "In our tests on 21 metals, its reflectance near 633 nm missed the measured one by 4 percentage points in the median, but by 19 to 28 in copper, TiN and AuAl₂, and in an earlier test by 38 in VN."}, "notes": ["The spectrum is that of independent particles, without local fields or spin–orbit coupling. The free electrons' damping isn't calculated, but taken as 0.1 eV. The transitions between bands are smeared by 0.1 eV, and their lifetimes, which would smooth peaks and dips, are left out.", "A reflectance is a flat surface's at normal incidence, and the colour is that of its mirror reflection in daylight. They and ε are means over polarisations. The film is free-standing and has that mean ε, and the sunlight is AM1.5G. The sphere is far smaller than the wavelength, and a value for a range is a mean over photon energy.", "The lowest plasmon is taken as the first energy at which ε₁ rises through zero with an ε₂ under 2, or under 5 if that zero is sharp. The strongest peak of energy loss can lie far higher. Over 8 eV ε₁ often grazes zero, so the plasmon can be many eV wide, and another zero could have counted. Its energy hasn't been tested against measurement.", "The remaining notes are on the crystal's structure and ground state.", "r²SCAN puts grey tin, the reference for Sn, about 0.1 eV per atom too far below white tin, the metal (against the real difference in Mehl et al., arXiv:2010.07168). So a metal's formation energy can be about 0.1 eV too high for each Sn atom, as our fit to measured intermetallics also finds, with a wide scatter. That changes its energy above the hull only where elemental Sn is a competing phase."], "structure": {"cell": {"a": 6.788, "c": 8.926}, "sites": [["Zn", "1a", 0, 0, 0], ["In", "1b", 0, 0, 0.5], ["In", "1d", 0.5, 0.5, 0.5], ["In", "2e", 0, 0.5, 0.5], ["In", "2f", 0, 0.5, 0], ["In", "8r", 0.2434, 0.2434, 0.2427], ["Sn", "1c", 0.5, 0.5, 0]], "relaxed_in": "r²SCAN", "starting_structure": "a calculated one from the Alexandria database"}, "values": {"unscreened_plasma_energy_of_free_electrons_eV": 8.93, "least_unscreened_plasma_energy_over_polarisations_eV": 8.28, "polarisation_of_plasmon_and_onset": "across c", "lowest_plasmon_eV": 11.17, "interband_onset_eV": null, "reflectance_percent": {"450 nm": 90, "550 nm": 90, "633 nm": 90, "650 nm": 90}, "permittivity_at_633_nm": {"ε1": -42, "ε2": 17}, "interband_ε2": {"0.5 eV": 105, "0.75 eV": 48, "1 eV": 35, "1.25 eV": 35, "1.5 eV": 35, "2 eV": 14, "3 eV": 4.3, "5 eV": 0.87}, "plasmonic_quality_−ε1/ε2_at_633_nm": 2.5, "colour_CIELAB": {"L*": 96, "a*": 0, "b*": 0, "C*": 0}, "sunlight_absorbed_by_an_opaque_piece_percent": 10, "daylight_through_a_10_nm_film_percent": 14, "width_of_hyperbolic_range_eV": 0.0, "absorption_of_a_small_sphere_in_water_um2_per_um3": {"400 to 700 nm": 3.5, "700 to 1350 nm": 1.0}, "mean_interband_ε2_from_800_to_2500_nm": 45}, "ground_state": {"method": "r²SCAN", "program": "dft", "energy_above_hull_meV_per_atom": 61, "magnetic_order": "none"}, "notes_on_the_results": {"notes": ["The free electrons' plasma energy is 8.93 eV (9.2 across c and 8.3 along c). The plasmon is given for light polarised across c, where the crystal conducts best. With the transitions between bands, the lowest plasmon lies at 11.17 eV, where that polarisation's ε₁ rises through zero and ε₂, with the free electrons' part, is 0.09.", "For light polarised across c, the ε₂ of the transitions between bands is already over 1 at 0.3 eV, the lowest energy that is looked at, so no onset is given. But it falls under 1 higher up. Counting only energies below 5 eV, it stays there longest from 4.67 eV, and that stretch lasts up to 20 eV, as far as is looked. A clear window, in which it stays under 1 just above the plasmon, is looked for only where the plasmon lies under 5 eV.", "At 633 nm, depending on the polarisation, it reflects 90% across c and 88% along c, a contrast of 2 points.", "The absorption of a small sphere of it in water has no strong, clear peak between 0.5 and 5 eV, but rises to 65 μm² per μm³ by 5 eV. The sphere's plasmon needs ε₁ near −3.5 and a small ε₂."]}, "run_times": {"this_property": ["r²SCAN single point with independent-particle optics (16 atoms, 150 k-points, 75-point k-mesh for the optics, 221 bands, k·p interpolation between the k-points): 4.5 min on 4 vCPUs (Intel Xeon)."]}}